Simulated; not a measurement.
{"formula": "SrP2", "space_group": "P2_1/c", "property": "orbital make-up of the electronic states", "method": {"name": "r²SCAN, with Löwdin's projections of the states", "program": "our DFT code", "known_error": "In our tests on 61 crystals, our DFT code and VASP agreed within 0.05 eV on a centre and 1 point on a share nine times in ten, but another choice of orbitals often changes a share by 10 to 60% of itself, and typically moves a centre by 0.1 eV, or by 0.3 for an early metal's d and 0.7 for a metal's p."}, "notes": ["Our DFT code projects the states on free atoms' orbitals, made orthogonal by Löwdin's method, and our own script averages over energy, so counts and shares are approximate.", "A shell's centre is the mean energy of the middle 80% of its filled states, over all its element's atoms, and its marks are the means around their 10% and 90% points. Its count includes its share of the bonds, so a formally empty shell has one too.", "Energies are from the valence-band top, and states are counted down to −17 eV. A shell may have gaps between its marks, so its centre is a mean and needn't be a level. Weight in a distant band can pull a mark far out, and the centre too.", "The shares of the highest filled and the lowest empty state are means over any states that are degenerate with them. Those within 0.3 eV can differ, since a flatter band nearby can outweigh that state.", "The rest of the states lies in shells that aren't named, such as most elements' outer s, or in no orbital, as between the atoms. Most metals' empty p shells aren't projected on, so their neighbours' counts and shares take in part of that weight.", "The empty d shell of Sr is projected on for the shares, and not for the counts.", "The d shell of Sr is wide enough to take in part of the neighbours' states, so its weight in the filled states can be too high."], "structure": {"cell": {"a": 6.153, "b": 11.945, "c": 7.502, "beta": 126.83}, "sites": [["Sr", "2a", 0, 0, 0], ["Sr", "4e", 0.2907, 0.1667, 0.687], ["P", "4e", 0.1607, 0.6932, 0.3324], ["P", "4e", 0.2915, 0.6318, 0.9346], ["P", "4e", 0.4307, 0.6017, 0.2829]], "relaxed_in": "r²SCAN", "starting_structure": "a calculated one from the Materials Project"}, "values": {"filled_shells": {"P 3p": {"electrons_per_atom": 3.9, "centre_eV": -3.18, "lower_mark_eV": -7.8, "upper_mark_eV": -0.7}}, "shares_within_0.3_eV_of_the_valence_band_top_percent": {"P 3p": 83, "Sr 4d": 10, "the rest": 7}, "shares_within_0.3_eV_of_the_conduction_band_bottom_percent": {"Sr 4d": 47, "P 3p": 31, "the rest": 22}, "shares_of_the_highest_filled_state_percent": {"P 3p": 89, "Sr 4d": 6, "the rest": 5}, "shares_of_the_lowest_empty_state_percent": {"Sr 4d": 56, "P 3p": 25, "the rest": 19}}, "ground_state": {"method": "r²SCAN", "program": "our DFT code", "energy_above_hull_meV_per_atom": 0, "magnetic_order": "none"}, "notes_on_the_results": {"notes": ["The remaining notes are on the crystal's structure and ground state.", "At its size, the gap in r²SCAN is typically 20 to 40% too narrow, by our tests, and can be under half the real one."]}, "run_times": {"this_property": ["Our DFT code, r²SCAN single point with density of states, 2 runs (18 atoms, 60 k-points, 450-point k-mesh for the density of states): 37 to 38 s each on 16 vCPUs (AMD EPYC).", "Of these, the runs added for the analysis of the shells used 9.9 vCPU-minutes.", "Of these, the runs added for the analysis of the band edges used 10 vCPU-minutes."]}}